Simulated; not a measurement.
{"material": "amorphous C₃₅B₃₀N₂₄Si₁₁ at 2.765 g/cm³", "nominal_atomic_percent": {"B": 30.0, "C": 35.0, "N": 24.0, "Si": 11.0}, "how_its_cells_were_made": "Learned potentials (NEPs) cooled 6 melts of about 100 atoms (starting temperature 4200 to 5000 K) at 9.1 to 39 K/ps, at the stated density. Of several coolings of each, the amorphous one of lowest energy was annealed by the learned potential PET-MAD. The amorphous ones were 5 from NEP89. VASP, in r²SCAN+rVV10 without spin, then relaxed each glass's atoms at 0 K. Springs hindered gas molecules from forming while it was hot. The density is an input. So fast a quench leaves far more dangling bonds than a real film has, and the composition may really crystallise or unmix.", "remarks": ["Some of these results are doubtful; see the notes after them."], "cell": "Number 2 of 5. One cell's values scatter about the glass's.", "atoms_in_the_cell": {"B": 30, "C": 35, "N": 24, "Si": 11}, "structure": {"method": "A learned potential's quench, last relaxed in r²SCAN+rVV10 by our DFT code.", "cubic_cell_side_angstrom": 9.415, "positions_angstrom": {"B": [[5.64, 8.36, 0.69], [3.75, 1.65, 7.38], [0.95, 8.97, 1.9], [3.5, 6.41, 7.8], [6.64, 9.14, 4.66], [8.89, 2.49, 4.98], [6.85, 1.4, 6.84], [1.65, 3.25, 4.36], [0.4, 8.22, 9.01], [3.42, 8.85, 7.12], [9.26, 8.44, 4.43], [9.34, 4.66, 3.32], [1.12, 2.83, 2.1], [9.35, 4.07, 0.67], [1.25, 3.05, 6.68], [2.67, 4.15, 8.46], [6.23, 5.95, 1.17], [0.12, 5.99, 8.42], [5.27, 4.69, 4.23], [2.44, 5.67, 0.83], [6.75, 5.4, 5.9], [5.87, 9.14, 7.57], [7.85, 0.26, 9.0], [5.34, 1.4, 1.09], [4.05, 6.25, 1.92], [2.41, 9.17, 4.41], [6.13, 2.11, 9.18], [7.81, 8.01, 6.1], [8.4, 2.79, 8.26], [6.55, 4.48, 8.59]], "C": [[6.4, 5.89, 9.07], [8.55, 5.5, 7.29], [8.62, 2.37, 2.59], [1.64, 2.98, 8.23], [7.39, 6.61, 6.87], [6.78, 6.95, 8.27], [6.26, 2.74, 6.19], [4.32, 7.61, 1.21], [4.5, 0.39, 7.88], [2.52, 1.83, 8.32], [7.89, 0.57, 1.2], [6.75, 9.32, 6.25], [0.37, 2.87, 9.14], [7.33, 1.62, 8.33], [0.16, 3.87, 4.58], [6.51, 8.32, 8.78], [8.84, 1.48, 1.56], [1.02, 8.78, 3.5], [9.16, 3.7, 2.18], [3.42, 9.12, 8.75], [1.23, 7.11, 8.24], [7.1, 0.83, 3.56], [2.44, 0.71, 9.17], [7.81, 4.13, 7.63], [8.04, 1.87, 3.8], [2.21, 9.18, 6.15], [3.37, 7.89, 0.14], [0.67, 1.86, 0.86], [2.5, 3.08, 5.64], [2.48, 6.84, 9.12], [6.92, 0.48, 2.19], [6.79, 3.96, 6.55], [1.53, 0.7, 0.81], [3.82, 2.43, 6.08], [5.0, 2.73, 5.43]], "N": [[5.7, 3.49, 9.16], [2.14, 2.91, 3.07], [1.59, 6.07, 5.44], [9.4, 5.46, 0.35], [6.6, 5.39, 4.45], [2.64, 6.02, 2.25], [3.94, 7.4, 6.83], [3.53, 0.62, 3.67], [3.26, 5.04, 7.49], [5.11, 5.24, 1.92], [7.87, 7.98, 4.4], [7.21, 6.67, 1.96], [9.21, 9.31, 8.36], [0.27, 8.01, 1.06], [0.08, 2.0, 6.22], [2.99, 4.4, 0.43], [5.62, 0.03, 1.74], [0.15, 6.07, 3.1], [3.13, 7.77, 4.09], [4.91, 3.24, 4.13], [4.46, 2.32, 1.7], [5.55, 8.0, 4.11], [9.3, 8.38, 5.95], [4.25, 5.48, 4.91]], "Si": [[0.37, 4.83, 6.1], [4.33, 7.17, 5.15], [6.89, 6.86, 3.63], [3.73, 2.24, 3.24], [2.93, 4.86, 5.8], [8.93, 6.58, 1.6], [0.49, 0.42, 6.78], [1.7, 6.85, 3.5], [4.54, 3.86, 0.96], [4.34, 8.71, 2.94], [1.4, 7.55, 6.44]]}}, "density": {"method": "It's an input.", "g_per_cm3": 2.77}, "pressure": {"method": "The static pressure at that density, in r²SCAN+rVV10 by our DFT code.", "known_error": "It was within 1.5 GPa of VASP's in 19 films. It depends on the quench, and isn't a prediction of a deposited film's stress.", "gpa": 2.9}, "thermal_conductivity": {"method": "Calculated by the harmonic theory of Allen and Feldman, in r²SCAN+rVV10 without spin, by our plane-wave PAW DFT code. That relaxed the cell's atoms again at its volume, to 0.003 eV/Å, and found its force constants by perturbation theory, at 500 eV and the k-point (¼, ¼, ¼). They were interpolated to 4×4×4 wavevectors, with the long-ranged forces of the Born charges. A mode's diffusivity sums its couplings to the others by the heat flux, and we gave that sum's delta function a Gaussian's standard deviation of 2.3 meV, which is four spacings of the lower half of the modes. The modes have Bose–Einstein statistics, and the structure is frozen at every temperature. Anharmonicity, the long free paths of sound waves, any electrons' heat and a film's interfaces are left out.", "known_error": "It failed its check, and can read far too low. For 17 films of silicon nitride, silicon and carbon at room temperature, it gave a median 0.7 of the measured value, and 0.4 to 1.0 for eight in ten. It told them apart no better than one constant does. Hydrogenated silicon came out at a third of the measured value, and a bulk diamond-like carbon at under a tenth. Three carbon films read 0.8 to 1.5 at room temperature, and 0.4 to 0.9 at 100 K.", "cautions": ["Some of these results are doubtful; see the notes after them."], "at_300_k_w_per_m_k": 1.62, "along_x_y_and_z_at_300_k_w_per_m_k": [1.37, 1.72, 1.78], "by_temperature_w_per_m_k": {"100 K": 0.461, "150 K": 0.81, "200 K": 1.13, "250 K": 1.4, "300 K": 1.62, "400 K": 1.94, "500 K": 2.14, "600 K": 2.27}, "notes_on_the_results": {"cautions": ["In this cell, halving or doubling the Gaussian changes the value at 100 K by 28%."]}}, "dielectric_response": {"method": "Perturbation theory in r²SCAN+rVV10 by our DFT code, on a shifted 2×2×2 mesh, with the ions' part from the harmonic modes at Γ. One soft mode can dominate that part in a cell.", "known_error": "These weren't checked against measurements, and defect levels in a quenched cell's gap can inflate them. In 16 cells the electronic constant was a median 7% above that of a method in VASP, and the static one 11%.", "electronic_dielectric_constant": 7.78, "static_dielectric_constant": 12.0, "mean_born_charges_e": {"B": 1.86, "C": -0.9, "N": -2.6, "Si": 3.44}}, "notes_on_the_results": {"remarks": ["1 of the 6 melts ended with crystallites or stacked layers, and is left out."]}, "run_times": ["r²SCAN+rVV10 relaxation, perturbation theory with a field and Allen–Feldman sums in our DFT code (100 atoms): 464 s on 16 vCPUs (AMD EPYC)."]}